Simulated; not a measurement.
{"film": "amorphous In–Ga–Zn oxide (In:Ga:Zn = 10:1:1)", "defect": "an oxygen vacancy", "method": "Plane-wave PAW DFT in VASP 6.6.1, with the potentials In_d, Ga_d_GW, Zn, O and H, at 450 eV, in a periodic amorphous cell of about 72 metal atoms, made self-consistent at the one k-point (¼, ¼, ¼). Each run begins with a rough one in PBEsol, which in a charged cell gives a BRMIX warning, as it starts from neutral atoms. Every run is a single point at a structure that r²SCAN relaxed in our DFT code, in a cell that a learned potential had quenched. A defect's structure is a minimum from a search about one site. It needn't be the lowest there, nor its charge the stable one. The cell has one defect for about 100 O, and a uniform background cancels any charge. Its O are matched to the perfect film's by the least movement, which also names any vacant site, and a distance from the defect is from the nearest of that site and its H. r²SCAN and LAK are meta-GGAs, and HSE06 is a screened hybrid. A shift is a core electron's binding energy, as XPS sees it, less its element's mean in the perfect cell. An initial-state shift has no hole, and is that of the depth of r²SCAN's 1s level, for the metals too. A shift with the hole comes from the cost in total energy of taking an electron from one atom's O 1s, In 3d, Ga 2p or Zn 2p shell and out of the cell, while the valence electrons relax, without spin, and the atoms and the other core electrons are held. That cost less the 1s level's depth is set against its mean over eight O, or two atoms of that metal, drawn at random from the perfect cell, and the difference is added to the initial-state shift. A defect's cell is aligned with the perfect one on the levels of the half of the atoms that lie furthest from the defect. The atoms described are any hydroxyl's O, the nearest metal to any H on metal and, where electrons are trapped, the nearby metal or pair of metals whose spheres gain most s electrons in r²SCAN. Beside an H, those must also match the metals that hold the electrons in our DFT code. If that leaves no O or no metal, the most changed one is added, which is that within 4 Å whose 1s level the defect moves most, up or down. In, Ga and Zn count as bonded to O within 2.65, 2.35 and 2.5 Å, and to H within 2.45, 2.2 and 2.25, and H to O within 1.3.", "film's_making": "The film is modelled by 7 cubic, periodic and stoichiometric cells of 177 atoms, with no surface and no hydrogen of their own. A learned potential cooled each from a melt, at 30 K/ps from 1,900 to 700 K, at no pressure. Most compositions were cooled more slowly, but those like this one then tend to crystallise. 1 more of this film's cells was dropped for beginning to crystallise. r²SCAN relaxed the cells to zero pressure, though a cube keeps a shear stress of about 1 GPa, and aged them: it put a vacancy (neutral, and +2) or a proton at each O, or a hydride beside each metal atom, relaxed, undid that and relaxed again, and kept any form that was over 0.04 eV lower with no O–O or metal–metal bond. A wider search can still find lower ones. A sputtered or ALD film isn't made so, and its structure may differ.", "known_errors": "An initial-state shift can have the wrong sign beside a defect: in our first 450 or so defects, r²SCAN's hole added 0.4 to 1.0 eV at a hydroxyl, and took 0.3 to 1.0 eV from a metal with trapped electrons, 0.2 ± 0.1 from a hydride's metal and 0.1 ± 0.2 from an O beside a vacancy. Beside a charged defect that was alone, with no free carriers, the shifts would be roughly 0.2 eV higher for each positive charge and lower for each negative one, which can be 100% of them, and that isn't added. The few drawn atoms leave the zero of the shifts with a hole unsure by about 0.04 eV, or 8% of a shift of 0.5 eV. In five defects' cells, a cutoff of 600 eV or four k-points moved r²SCAN's shifts by at most 0.01 eV, or 2% of their mean size. Between gases, such shifts were within about 5% of those of PySCF with all electrons, though each metal had only two or three gases. No larger cell was tried, and no second code has repeated a film.", "lab_check": "Against hydroxyls' measured O 1s shifts in eight crystalline hydroxides and oxyhydroxides, r²SCAN's were 14% (0.16 eV) off on average, mostly too small, which passes our bar of 25%. LAK's and HSE06's were 12% off. In amorphous InGaZnO₄, ZnGa₂O₄ and ZnAl₂O₄, seven separations of O 1s from a metal's line, less the same in that metal's own oxide, were 92% (0.23 eV) off in r²SCAN, which misses that bar, though the sources themselves scatter by 0.1 to 0.3 eV. The shifts of metal–metal bonds in GaSe and InSe had the right sign and were 33% too small, but are too few for a test. No shift at a vacancy or a hydride was checked.", "series": "XPS shifts: oxygen vacancies in amorphous In–Ga–Zn oxide (In:Ga:Zn = 10:1:1)", "cell": {"name": "cell 2, site 141", "atoms_with_no_defect": "In60 Ga6 Zn6 O105", "side_Å": 13.31, "film's_density_g/cm³": 6.57}, "charge": "+2", "metals_about_the_vacant_site_in_the_perfect_film": "In3", "atoms_within_4_Å_of_the_defect_or_described_below,_by_their_numbers_in_this_cell,_xyz_in_Å": "the vacant site: 0.00 0.00 0.00; O 170: -0.97 0.15 -1.28; In 3: -1.30 -0.78 1.70; In 8: 0.94 0.01 -2.14; O 136: -0.08 0.93 2.29; In 15: 1.10 2.03 0.96; O 115: 0.48 -1.81 1.74; O 116: 1.86 -1.68 -1.32; O 84: 2.59 0.51 1.33; O 97: -0.84 2.92 0.16; O 148: -2.95 0.17 0.74; In 50: 1.14 -2.89 0.14; In 41: -1.40 2.22 -1.79; In 9: -3.05 -0.48 -1.35; In 40: 1.85 -0.67 2.91; O 137: 0.46 1.95 -2.98; O 112: 1.77 3.23 -0.60; O 139: 2.93 0.92 -2.24", "atoms": [{"line": "O 1s of atom 136", "is": "the most changed O within 4 Å", "neighbours_(and_how_many_O_each_metal_has)": "Ga at 1.88 Å (4 O), In at 2.09 Å (5 O), In at 2.18 Å (5 O), In at 2.58 Å (6 O)", "from_the_defect_Å": 2.48, "in_the_perfect_film": "Ga at 1.85 Å (4 O), In at 2.10 Å (6 O), In at 2.18 Å (6 O)", "moved_from_there_Å": 0.22, "initial-state_shift_in_r²SCAN_eV": 0.56, "of_which_the_change_from_the_perfect_film_eV": 0.38, "shift_with_the_hole_eV": {"r²SCAN": 0.67, "LAK": 0.69, "HSE06": 0.7}}, {"line": "In 3d of atom 15", "is": "the most changed metal within 4 Å", "neighbours": "O at 2.09, 2.09, 2.16, 2.18 and 2.28 Å; nearest metal In at 3.36 Å", "from_the_defect_Å": 2.5, "in_the_perfect_film": "O at 2.10, 2.11, 2.18, 2.19, 2.38 and 2.59 Å; nearest metal In at 3.34 Å", "moved_from_there_Å": 0.33, "initial-state_shift_in_r²SCAN_eV": 0.55, "of_which_the_change_from_the_perfect_film_eV": 0.28, "shift_with_the_hole_eV": {"r²SCAN": 0.44, "LAK": 0.45, "HSE06": 0.47}}], "other_atoms_within_4_Å": {"columns": "the atom (and its neighbours), its distance from the defect in Å, its initial-state shift in r²SCAN, and the change in that from the perfect film, in eV", "rows": ["O 170 (In3, was In3Zn) 1.62 -0.04 -0.30", "In 3 (5 O, was 6 O) 2.28 0.54 0.26", "In 8 (5 O) 2.34 -0.07 -0.11", "O 115 (In3) 2.55 0.39 0.29", "O 116 (In3) 2.83 0.53 0.01", "O 84 (In3) 2.96 0.01 0.23", "O 97 (In4) 3.04 -0.04 0.21", "O 148 (In4) 3.05 0.11 -0.03", "In 50 (4 O) 3.11 0.51 -0.12", "In 41 (5 O, was 6 O) 3.17 -0.11 -0.12", "In 9 (6 O, was 5 O) 3.37 -0.13 -0.16", "In 40 (6 O, was 5 O) 3.52 -0.06 0.09", "O 137 (In4) 3.59 0.07 0.05", "O 112 (In4) 3.73 0.16 0.01", "O 139 (In3, was In4) 3.80 -0.14 -0.19"]}, "initial-state_shifts_in_r²SCAN_of_the_cell's_104_O": {"mean_change_from_the_perfect_film_of_the_10_within_4_Å_eV": 0.07, "greatest_eV": {"here": 1.15, "at_the_same_sites_in_the_perfect_film": 1.03}, "number_over_+0.8_eV": {"here": 1, "at_the_same_sites_in_the_perfect_film": 2}}, "rough_addition_to_the_shifts_beside_the_defect_if_it_were_alone,_with_no_background_or_free_carriers,_as_a_point_charge_in_the_film's_calculated_static_permittivity_eV": 0.34, "mean_seconds_for_one_hole_on_16_vCPUs,_with_the_last_two_starting_from_r²SCAN's_orbitals": {"the start in PBEsol": 290, "r²SCAN": 436, "LAK": 618, "HSE06": 2912}, "run_times": ["r²SCAN ground state, with core levels and field gradients, in VASP, 2 runs (176 to 177 atoms): 630 to 693 s each on 16 vCPUs (Intel Xeon).", "single points with a core hole in r²SCAN, then LAK, then HSE06, in VASP, 2 runs (176 atoms): 4,195 to 4,321 s each on 16 vCPUs (AMD EPYC).", "LAK ground state, with core levels and field gradients, in VASP (176 atoms): 924 s on 16 vCPUs (Intel Xeon).", "HSE06 ground state, with core levels and field gradients, in VASP (176 atoms): 4,724 s on 16 vCPUs (Intel Xeon)."]}